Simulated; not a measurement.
{"formula": "Ba3CaSe4", "space_group": "Cmmm", "property": "lattice thermal conductivity", "of": {"temperature_K": 600}, "method": {"name": "the phonons' Boltzmann equation with three-phonon, four-phonon and isotope scattering, and wave-like tunnelling between branches, on forces from r²SCAN+rVV10", "program": "The DFT code, phono3py 4.13 and FourPhonon 1.3, with our own scripts for the force constants", "known_error": "In our test of r²SCAN near 300 K on 7 crystals with such strongly damped phonons, it was typically a factor of 1.4 from the measured value, and mostly too low."}, "notes": ["Ba and Ca are ordered here on sites with like surroundings, over which a real sample may mix them at random. The conductivity is the ordered model's. Scattering by disorder is left out, so the disordered alloy's may be several times lower, above all where it mixes unlike masses.", "The conductivity is a mean over directions, for the perfect lattice as it is at 0 K, whether or not that survives to this temperature.", "The force constants were fitted to the forces in 140 randomly displaced supercells, with Born charges found by perturbation theory with r²SCAN.", "The strongest bonds set the cubic forces' share, which says little of a loosely held atom.", "The carriers' medians are weighted by the heat that each mode carries, and that of the free path needn't be the product of the other two. These medians follow whichever modes still carry the heat, so more scattering can raise them.", "Branches are counted from the lowest at each wavevector.", "The phonons' mesh has 1,530 wavevectors, and a listed mode's share of the heat is that of all its equivalent wavevectors together. The modes nearest Γ also stand for the longer waves that the mesh misses, so their shares, and those of the lowest frequencies, depend on the mesh. The four-phonon rates are sampled at random, so the lifetime and share of a mode that is scattered mostly that way can be far off.", "Tunnelling between branches is in the conductivity, and is left out of the shares of the heat and of the medians.", "An element's sites are numbered in the order in which the structure lists them.", "Wavevectors q are in the reciprocal axes of the conventional cell. After ≡ comes the shortest equivalent one.", "The remaining notes are on the crystal's structure and ground state.", "The gap in r²SCAN+rVV10 is typically 20 to 30% too narrow, by our tests."], "caution": "Some of these results are doubtful; see the notes after them.", "structure": {"cell": {"a": 9.125, "b": 12.893, "c": 4.561}, "sites": [["Ba", "2a", 0, 0, 0], ["Ba", "4f", 0.25, 0.25, 0.5], ["Ca", "2b", 0.5, 0, 0], ["Se", "4h", 0.2667, 0, 0.5], ["Se", "4i", 0, 0.2593, 0]], "relaxed_in": "r²SCAN+rVV10", "starting_structure": "a calculated one from the Alexandria database"}, "values": {"conductivity_W_per_m_K": 1.7, "conductivity_by_axis_W_per_m_K": {"a": 1.7, "b": 1.6, "c": 1.8}, "isotopically_pure_conductivity_W_per_m_K": 1.7, "conductivity_in_100_nm_grains_W_per_m_K": 1.2, "conductivity_by_axis_within_one_100_nm_grain_W_per_m_K": {"a": 1.2, "b": 1.1, "c": 1.4}, "frequency_below_which_heat_is_carried_in_100_nm_grains_cm-1": {"50%": 49, "90%": 90}, "percent_of_heat_by_the_lowest_three_branches_in_100_nm_grains": 69, "lattice_thermal_diffusivity_mm2_per_s": 1.4, "isochoric_heat_capacity_MJ_per_m3_K": 1.23, "heat_carriers": {"median_free_path_nm": 17, "median_speed_km_per_s": 1.9, "median_lifetime_ps": 8.8, "percent_of_heat_capacity_that_carries_half_the_heat": 1.4}, "frequency_below_which_heat_is_carried_cm-1": {"50%": 37, "90%": 80}, "percent_of_heat_by_frequency_cm-1": {"0 to 20": 27, "20 to 40": 26, "40 to 60": 23, "60 to 80": 14, "80 to 100": 5, "100 to 120": 2, "over 120": 3}, "percent_of_heat_by_branch": {"1": 42, "2": 21, "3": 15, "4": 4, "5": 4, "6": 2, "7 to 24": 11}, "modes_that_carry_the_most_heat": [{"branch": 1, "at": "q = (0, 0, 1/17)", "equivalent_wavevectors": 2, "frequency_cm-1": 8, "speed_km_per_s": 1.9, "lifetime_ps": 400, "percent_of_heat": 3.3}, {"branch": 1, "at": "q = (1/9, 1/5, 1/17)", "equivalent_wavevectors": 8, "frequency_cm-1": 15, "speed_km_per_s": 1.9, "lifetime_ps": 110, "percent_of_heat": 3.1}, {"branch": 1, "at": "q = (1/9, 0, 0)", "equivalent_wavevectors": 2, "frequency_cm-1": 8, "speed_km_per_s": 1.9, "lifetime_ps": 370, "percent_of_heat": 2.9}, {"branch": 2, "at": "q = (0, 1/5, 0)", "equivalent_wavevectors": 2, "frequency_cm-1": 10, "speed_km_per_s": 1.9, "lifetime_ps": 270, "percent_of_heat": 2.8}, {"branch": 1, "at": "q = (0, 1/5, 0)", "equivalent_wavevectors": 2, "frequency_cm-1": 10, "speed_km_per_s": 1.9, "lifetime_ps": 260, "percent_of_heat": 2.7}, {"branch": 2, "at": "q = (1/9, 0, 1/17)", "equivalent_wavevectors": 4, "frequency_cm-1": 11, "speed_km_per_s": 1.9, "lifetime_ps": 190, "percent_of_heat": 2.7}, {"branch": 1, "at": "q = (1/9, 0, 1/17)", "equivalent_wavevectors": 4, "frequency_cm-1": 11, "speed_km_per_s": 1.9, "lifetime_ps": 150, "percent_of_heat": 2.1}, {"branch": 1, "at": "q = (1/9, 2/5, 1/17)", "equivalent_wavevectors": 8, "frequency_cm-1": 22, "speed_km_per_s": 1.8, "lifetime_ps": 55, "percent_of_heat": 1.1}], "heat_capacity_weighted_anharmonic_linewidth_percent_of_frequency": 4.6, "that_linewidth_without_four_phonon_scattering_percent": 2.4, "cubic_forces_at_classical_thermal_displacements_percent_of_harmonic": 27, "four_phonon_percent_of_heat_carrying_phonons_scattering": 17, "tunnelling_percent_of_conductivity": 11}, "ground_state": {"method": "r²SCAN+rVV10", "program": "dft", "energy_above_hull_meV_per_atom": 47, "magnetic_order": "none"}, "notes_on_the_results": {"notes": ["The conductivity would be 26% higher without four-phonon scattering, and unchanged in the relaxation-time approximation.", "Our own correction for the longest sound waves, which phono3py's mesh samples poorly, gives 9% of the conductivity.", "The grains' walls are taken to scatter every phonon. The conductivity in grains includes 0.19 W/(m K) of tunnelling, which was calculated again with the walls' scattering added to the modes' widths. The values by axis within one grain include tunnelling.", "Tunnelling isn't calculated again for the mean values without four-phonon scattering and with one isotope of each element, but is held at 0.19 W/(m K).", "By the fitted force constants, the lowest optical mode at Γ is 56 cm⁻¹, moving the atoms mostly along a, with 58% of its kinetic energy on Ba (31% on Ba2 and 27% on Ba1) and 40% on Se (27% on Se1 and 13% on Se2); and the lowest mode of the waves that double the cell, at the zone-boundary point q = (1, 0, 0) ≡ (0, 1, 0), is 39 cm⁻¹, moving the atoms mostly along a, with 67% of its kinetic energy on Ba (67% on Ba2) and 33% on Se (33% on Se2). Under 40 cm⁻¹ the fit can be off by tens of cm⁻¹, and can hide a weak instability. A mode can be low because its atoms are heavy, so these shares needn't show which atom is held most loosely.", "At 600 K its phonons are strongly damped. Heat then also shifts their frequencies, which is left out, and can change the value by a third or more.", "A separate calculation of its harmonic spectrum, by frozen waves, found no imaginary mode at its own wavevectors."]}, "run_times": {"this_property": ["Drawing of randomly displaced supercells: 2 s on 4 vCPUs (AMD EPYC).", "r²SCAN+rVV10 single point, 96 runs: from 7 s (40 atoms, 4 k-points) to 22 s (40 atoms, 12 k-points) on 16 vCPUs (AMD EPYC), summing to 21 min.", "r²SCAN+rVV10 single point, 48 runs: from 17 s (24 atoms, 2×2×2 k-mesh) to 25 s (32 atoms, 4 k-points) on 4 vCPUs (AMD EPYC), summing to 17 min.", "r²SCAN DFPT permittivity and Born charges with their ground state (8 atoms, 54 k-points, further k-points of its own for the field's response): 17 s on 16 vCPUs (AMD EPYC).", "phono3py and FourPhonon, phonon Boltzmann transport with three-phonon scattering and randomly sampled four-phonon processes, after a fit of force constants to given forces (8 atoms, 1,530 three-phonon q-points): 3.6 min on 16 vCPUs (AMD EPYC).", "Together these used 7.6 vCPU-hours."]}}